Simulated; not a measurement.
{"formula": "Na7Al(CO3)2(HCO3)2F4", "space_group": "P-1", "property": "large polarons", "method": {"name": "r²SCAN, by Fröhlich's model and Feynman's solution of it, from the band masses, the Born charges and the vibrations at Γ", "program": "dft", "known_error": "In our tests on six simple semiconductors and halides, the electrons' coupling lay within 20% of the value that follows from measurements in five (listed by Devreese, arXiv:cond-mat/0004497) and was half of it in CuCl (whose measured phonon we took from memory), and holes, edges of d or f bands and compounds of Pb, Bi or Po weren't tested."}, "notes": ["Masses are in electron masses, at the polar phonons' energy from each band edge, and α is the Fröhlich coupling. The model leaves out short-range forces, which can trap a carrier whatever its α.", "Here k is in the reciprocal vectors of the cell that is given.", "The remaining notes are on the crystal's structure and ground state.", "The gap in r²SCAN is typically 20 to 30% too narrow, by our tests."], "values": {"electron_frohlich_coupling": 3.43, "electron_polaron_binding_meV": 217, "electron_polaron_mass_m_e": 1.3, "hole_frohlich_coupling": 20.0, "hole_polaron_binding_meV": null, "hole_polaron_mass_m_e": null, "mean_longitudinal_polar_phonon_meV": 60}, "structure": {"cell": {"a": 6.418, "b": 6.602, "c": 8.791, "alpha": 80.32, "beta": 82.55, "gamma": 61.93}, "sites": [["Na", "1a", 0, 0, 0], ["Na", "1c", 0, 0.5, 0], ["Na", "1d", 0.5, 0, 0], ["Na", "2i", 0.3414, 0.3849, 0.6418], ["Na", "2i", 0.3417, 0.8813, 0.6439], ["Al", "1e", 0.5, 0.5, 0], ["H", "2i", -0.0026, 0.7636, 0.5075], ["C", "2i", 0.1754, 0.1126, 0.2998], ["C", "2i", 0.1845, 0.6119, 0.2851], ["O", "2i", 0.0291, 0.7662, 0.6184], ["O", "2i", 0.0273, 0.2591, 0.6615], ["O", "2i", 0.16, 0.132, 0.1568], ["O", "2i", 0.2164, 0.6082, 0.1354], ["O", "2i", 0.3534, 0.4946, 0.3733], ["O", "2i", 0.3596, 0.9929, 0.3732], ["F", "2i", 0.3596, 0.3921, 0.8916], ["F", "2i", 0.3661, 0.7864, 0.8935]], "relaxed_in": "r²SCAN", "starting_structure": "a measured one from the Crystallography Open Database"}, "ground_state": {"method": "r²SCAN", "program": "dft", "energy_above_hull_meV_per_atom": 0, "magnetic_order": "none"}, "notes_on_the_results": {"notes": ["ε∞ is 2.16 and ε₀ is 5.33, and 1/ε∞ − 1/ε₀, as a mean over directions, is 0.275. The longitudinal polar modes that screen most lie between 26 and 185 meV. One mean stands for them only roughly.", "Electrons, at Γ: the conductivity mass is 0.60, and α uses ⟨√m⟩² = 0.60. Summed over the polar modes, α is 3.43, and with a mean phonon of 60 meV the length √(ħ/2mω) is 10.3 Å. The polaron is bound by 217 meV, and its mass is 1.3.", "Holes, at the zone-boundary point k = (0.5, 0, 0): the conductivity mass is 16, and α uses ⟨√m⟩² = 20. Summed over the polar modes, α is 19.99, and with a mean phonon of 59 meV the length √(ħ/2mω) is 1.8 Å. The polaron is bound by 2670 meV, and its mass is 64000. By direction and band, the masses run from about 12 to 64 or more, so one mass stands for them only roughly. The polaron's binding and mass count as no value, since so strongly coupled a carrier may well trap itself and hop, which a large polaron's model doesn't describe."]}, "run_times": {"this_property": ["r²SCAN DFPT Γ-point phonons, permittivity and Born charges with their ground state (30 atoms, 32 k-points, further k-points of its own for the field's response): 2.4 min on 16 vCPUs (Intel Xeon).", "r²SCAN single point with band energies, 2 runs (30 atoms, 32 k-points, bands at 189 k-points): 46 to 65 s each on 16 vCPUs (Intel Xeon).", "Together these used 67 vCPU-minutes."]}}